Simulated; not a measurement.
{"formula": "HfTi5Fe6", "space_group": "Cmmm", "property": "Bader charges", "method": {"name": "r²SCAN, with Bader's analysis of the density", "program": "our DFT code", "known_error": "In our tests on over 100 crystals, our DFT code's and VASP's mean charges of an element differed by 0.01 e in the median, and by about 0.3 e at most, in perchlorates, where our DFT code's match a calculation with all the electrons."}, "notes": ["A Bader charge is not an oxidation state: in a salt it's usually smaller, and in an alloy it also counts how the atoms share the space.", "Our own script averages the atoms' charges, and gives any maximum of the density on a bond between two like atoms of a non-metal or metalloid to those atoms.", "Electrons between the atoms, as in an electride, count as an atom's unless the density has a maximum there.", "The values leave out spin–orbit coupling.", "The remaining notes are on the crystal's structure and ground state.", "r²SCAN puts the magnetic metals Cr, Fe and Co too low in energy beside many of their compounds, so one that has been made can seem unstable, most of all where that element is among its competing phases."], "values": {"mean_charges_e": {"Hf": 1.28, "Ti": 1.31, "Fe": -1.31}, "mean_basin_volumes_Å3": {"Hf": 12.8, "Ti": 9.5, "Fe": 16.2}}, "structure": {"cell": {"a": 4.202, "b": 12.609, "c": 5.943}, "sites": [["Hf", "2a", 0, 0, 0], ["Ti", "2d", 0, 0, 0.5], ["Ti", "4i", 0, 0.3307, 0], ["Ti", "4j", 0, 0.3331, 0.5], ["Fe", "4l", 0, 0.5, 0.2577], ["Fe", "8n", 0, 0.1694, 0.2537]], "relaxed_in": "r²SCAN", "starting_structure": "a calculated one from the Alexandria database"}, "ground_state": {"method": "r²SCAN", "program": "our DFT code", "energy_above_hull_meV_per_atom": 33, "magnetic_order": "none"}, "run_times": {"this_property": ["Our DFT code, r²SCAN single point with Bader charges (12 atoms, 540 k-points): 58 s on 4 vCPUs (AMD EPYC)."]}}